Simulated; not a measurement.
{"formula": "Ti2Ta4Nb", "space_group": "P-1", "property": "relaxed structure and formation energy", "method": {"name": "r²SCAN", "program": "dft", "known_error": "On alloys and other crystals with few anions or none in our tests, it missed measured formation enthalpies by 0.05 eV per atom and volumes by 1.5% on average. Its competing phases and elements may have used any of our builds. Put on one zero, their energies agreed within 0.13 meV per atom in nine of ten, but about one magnetic run in fifty ended in another state."}, "notes": ["A learned potential took the relaxation's first steps, and DFT finished it. No distortion of lower symmetry was looked for, except any that an order of spins or orbitals brings, so the crystal may be unstable against one.", "The values with spin–orbit coupling rest on a further run, with no atom moved. All the others leave it out.", "The hull is built from a list of measured and predicted phases of these elements, in the same method. Most of those were relaxed by a learned potential and then loosely by DFT, which in a few left the potential's cell as it was.", "In our tests the cohesive energies of 22 transition metals missed by 0.4 eV per atom on average, and a compound carries its elements' errors in proportion.", "The states at the Fermi level are averaged over about 0.1 eV.", "A label such as Ta1 counts that element's sites, in the structure's order.", "The formation energy is relative to ω-Ti (lower in r²SCAN than its usual form), bcc Ta and bcc Nb.", "Our list of phases has no other structure of this formula, so none was compared."], "values": {"formation_energy_eV_per_atom": 0.039, "energy_above_hull_meV_per_atom": 44, "cohesive_energy_eV_per_atom": 6.77, "band_gap_eV": 0.0, "states_at_fermi_level_per_eV_per_atom": 1.29, "unenhanced_sommerfeld_coefficient_mJ_per_K2_per_mol_of_atoms": 3.04, "density_g_per_cm3": 12.17, "volume_Å3_per_atom": 17.79, "magnetic_order": "none", "formation_energy_with_spin_orbit_eV_per_atom": 0.035, "band_gap_with_spin_orbit_eV": 0.0, "states_at_fermi_level_with_spin_orbit_per_eV_per_atom": 1.3, "dimensions_of_bonding": 3, "is_polar": false, "nearest_neighbours_Å": {"Ti–Ti": 2.79, "Ti–Nb": 2.8, "Ta–Nb": 2.81}, "neighbours": {"Ti": "3 Ti (1 at 2.79 and 2 at 2.85 Å), 2 Nb at 2.80 and 3.37 Å and 8 Ta at 2.83 to 3.35 Å", "Ta1": "2 Nb at 2.81 and 3.33 Å, 8 Ta at 2.82 to 3.40 Å and 4 Ti at 2.93 to 3.18 Å", "Ta2": "2 Nb at 2.81 and 3.30 Å, 8 Ta at 2.82 to 3.40 Å and 4 Ti at 2.83 to 3.35 Å", "Nb": "4 Ti (2 at 2.80 and 2 at 3.37 Å), 8 Ta (4 at 2.81, 2 at 3.30 and 2 at 3.33 Å) and 2 Nb at 2.85 Å"}, "lowest_mixture_of_other_formulas": [{"formula": "Ta", "space_group": "P-42_1m", "share_of_atoms": 0.476, "formation_energy_eV_per_atom": -0.01, "lies_below_the_elements_reference": true, "structure_is_from": "the Materials Project"}, {"formula": "Ti", "share_of_atoms": 0.286}, {"formula": "Ta2Nb3", "space_group": "C2/m", "share_of_atoms": 0.238, "formation_energy_eV_per_atom": -0.005, "structure_is_by_analogy": true}], "energy_above_that_mixture_meV_per_atom": 44}, "structure": {"cell": {"a": 2.85, "b": 7.133, "c": 7.194, "alpha": 118.89, "beta": 97.57, "gamma": 96.03}, "sites": [["Ti", "2i", 0.5014, 0.7199, 0.5707], ["Ta", "2i", 0.1396, 0.5711, 0.8543], ["Ta", "2i", 0.2561, 0.1388, 0.7162], ["Nb", "1a", 0, 0, 0]], "relaxed_in": "r²SCAN", "before_relaxation": {"source": "a calculated one from the Alexandria database", "space_group": "P-1", "cell": {"a": 2.844, "b": 7.18, "c": 7.212, "alpha": 118.57, "beta": 97.37, "gamma": 96.83}, "sites": [["Ti", "2i", 0.4879, 0.7209, 0.5737], ["Ta", "2i", 0.1354, 0.5687, 0.8525], ["Ta", "2i", 0.2641, 0.1398, 0.7152], ["Nb", "1a", 0, 0, 0]]}}, "notes_on_the_results": {"notes": ["The relaxed crystal is itself among the listed phases, one from Alexandria.", "No lower state came from starting with parallel or opposed spins. The first, coarse run had moments, which died in the relaxation."]}, "run_times": {"relaxation_and_ground_state": ["The learned potential PET-MAD, first guess at the structure, which DFT may not use (7 atoms): 11 s on 4 vCPUs (AMD EPYC).", "r²SCAN single point, 6 runs (7 atoms): from 16 s (72 k-points, spin-polarised) to 21 s (360 k-points, light settings) on 4 vCPUs (AMD EPYC), summing to 1.7 min.", "r²SCAN single point, 18 runs: from 11 s (7 atoms, 300 k-points, spin-polarised, light settings) to 26 s (14 atoms, 150 k-points, spin-polarised, light settings) on 16 vCPUs, summing to 4.8 min.", "r²SCAN relaxation, 2 runs (7 atoms, 325 k-points, spin-polarised, 8 steps): 46 to 61 s each on 16 vCPUs.", "r²SCAN single point with band energies (7 atoms, 420 k-points, bands at 988 k-points): 19 s on 16 vCPUs (AMD EPYC).", "r²SCAN single point with density of states (7 atoms, 160 k-points, 1,280-point k-mesh for the density of states): 12 s on 16 vCPUs (AMD EPYC).", "r²SCAN+SOC single point with density of states (7 atoms, 160 k-points, 1,280-point k-mesh for the density of states): 46 s on 16 vCPUs (AMD EPYC).", "Together these used 2.2 vCPU-hours."]}}